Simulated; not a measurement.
{"formula": "Rh6SnSb", "space_group": "Fm-3m", "property": "phonon-limited electrical resistivity", "method": {"name": "Harmonic phonons and their coupling to the electrons by linear response in r²SCAN, without spin–orbit coupling, and then the Boltzmann equation, whose result our own script scales to the converged plasma energy", "program": "dft", "known_error": "In our tests it gave 0.35 to 1.6 times the measured resistivities of 37 compounds, and typically 0.85 times."}, "notes": ["The mesh of phonons stands for a supercell 11 Å wide. The electrons' smearing of 0.4 eV, with which the phonons were calculated, can hide a weak charge-density wave. For the sums over the Fermi surface, the phonons and their coupling were interpolated onto a much denser mesh.", "The wire is a square one along an edge of the cubic cell, whose walls scatter every electron diffusely. Wires in other directions may differ: in our two tests on cubic metals, they gave up to 7% more in NiAl, and about twice as much in ReO₃.", "In our tests on 20 superconductors, λ in r²SCAN was typically 1.5 times the value inferred from experiment."], "caution": "Some of these results are doubtful; see the notes after them.", "values": {"resistivity_300K_microohm_cm": 31, "resistivity_rise_300K_percent_per_K": 0.36, "resistivity_77K_microohm_cm": 4.9, "resistivity_of_8nm_wire_along_best_of_three_axes_300K_microohm_cm": 49, "current_weighted_mean_free_path_300K_nm": 5.0, "drude_lifetime_300K_fs": 11, "electronic_thermal_conductivity_by_wiedemann_franz_300K_W_per_m_K": 24, "plasma_energy_eV": 3.8, "root_mean_square_fermi_speed_1e6_m_per_s": 0.32, "states_of_both_spins_at_fermi_level_per_eV_per_atom": 0.85, "electron_phonon_coupling_lambda": 0.46, "transport_electron_phonon_coupling": 0.44, "phonon_energy_below_which_half_of_the_transport_coupling_lies_meV": 16, "phonon_energy_below_which_half_of_the_resistivity_at_77K_lies_meV": 15}, "structure": {"cell": {"a": 7.85}, "sites": [["Rh", "24d", 0, 0.25, 0.25], ["Sn", "4a", 0, 0, 0], ["Sb", "4b", 0.5, 0.5, 0.5]], "relaxed_in": "r²SCAN", "starting_structure": "a calculated one, made by putting other elements into a structure from the Materials Project or the Crystallography Open Database and relaxing it with the learned potential PET-OMat"}, "ground_state": {"method": "r²SCAN", "program": "dft", "energy_above_hull_meV_per_atom": 33, "magnetic_order": "none"}, "notes_on_the_results": {"notes": ["In μΩ cm, the resistivity is 1207 times the transport coupling, λ_tr, over the square of the plasma energy in eV, times 0.96 for how fully 300 K excites the phonons, and times 0.88 for the rest: the current favours the states that scatter least, and the bands change within kT of the Fermi level. The rise with temperature and the value at 77 K are by Ziman's formula, which at 77 K lay 10 to 80% above the full Boltzmann equation in our tests.", "The mean free path isn't scaled to the converged plasma energy, and its convergence with the mesh for the Fermi surface wasn't checked. With an eighth of the points on the mesh for the Fermi surface, the resistivity comes out 2% lower, and the wire's differs by 1%. The full mesh's density of states is within 3% of the converged one. The phonons' own mesh wasn't refined."]}, "run_times": {"this_property": ["r²SCAN single point, 2 runs (8 atoms): 4 s (4×4×4 k-mesh) and 14 s (9×9×9 k-mesh) on 4 vCPUs (Intel Xeon).", "r²SCAN relaxation (8 atoms, 7×7×7 k-mesh, 2 steps): 7 s on 4 vCPUs (Intel Xeon).", "r²SCAN DFPT electron–phonon coupling with its ground state, Boltzmann resistivity and Eliashberg equations (8 atoms, 6×6×6 k-mesh, 2×2×2 q-mesh, 16×16×16 fine k- and q-mesh): 19 min on 16 vCPUs (Intel Xeon).", "Together these used 5.1 vCPU-hours."]}}